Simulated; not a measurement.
{"property": "binding of a point defect to a dislocation", "host": "GaP", "host_structure": "zinc-blende", "dislocation": "perfect screw dislocation", "burgers_vector": "1/2⟨110⟩, 3.86 Å long", "line": "⟨110⟩", "form": "glide set, reconstructed with a double period, which in r²SCAN lies 0.04 eV/Å above the lowest form found", "defect": "Zn in place of Ga", "series": ["Substitutes for Ga, and its vacancy, at the perfect screw dislocation (glide set) in GaP, by defect", "Zn in place of Ga at the dislocations of GaP, by dislocation"], "definition": "The defect's energy in the perfect crystal less that at its best place found at the core, each over the same cell without it, so that a positive value means attraction. The defect is defined by the atoms added and removed, and may take any shape. The main value has the Fermi level at the middle of each method's own gap, and on each side the charge that HSE06 makes stable there, among those found. The cores' own bands keep their filling.", "cell": "A periodic cell of 576 atoms, 15.4 Å long along the line, has two straight dislocations of opposite sign. Each lies 19 Å from the nearest other, and the cell was strained to cancel its mean stress, except along the line. They were begun undissociated, and the cell is too small for widely split partials. One dislocation takes the defect.", "method": "Plane-wave PAW DFT in our DFT code, at 0 K, with no vibrations or spin–orbit coupling. Every run has a cutoff of 330 eV (the middle of its fade, and below the program's default for many elements) and Gaussian smearing of 0.01 eV. r²SCAN relaxed the structures, at its own lattice. The values in HSE06 and a dielectric-dependent r²SCAN hybrid (10.7% exact exchange, which is 1/ε∞ in r²SCAN) are single points on those. Each supercell's energy follows our DFT code's search for lower electronic states, magnetic ones included. The reference is a perfect supercell of 576 atoms with the same length along the line. Forces are under 0.02 eV/Å, at the k-point (¼, ¼, ¼). Charged cells have Kumagai and Oba's correction, with r²SCAN's static permittivity (a mean of 11.4), and the two cells are aligned by the potential at the atoms farthest from the cores. A charge counts only where our own test finds its carriers bound to the defect, and not spread through the cell or along a core. A carrier that only a hybrid's own relaxation would trap is missed.", "search": "At the core the learned potential PET-MAD made 63 relaxations, from unlike sites and from random leaps. At each charge of the main search another learned potential relaxed 42 starts. DFT relaxed 28 structures: the lowest of those and some sites picked for their strain or bonding, and at other charges its own lowest and some with a bond opened. The perfect crystal was searched likewise, with 3 in DFT.", "known_errors": "This kind of calculation missed its small check against measurements. In Si, r²SCAN binds neutral O 44% and neutral B 90% more strongly than measured, and neutral Au 53% more weakly, though measurements average over sites. A weaker check of sites, mostly against images of nitride alloys, passed with 9 of 10: in eight cases in GaN, AlN and diamond (four from one experiment) r²SCAN puts the solute on the observed side of the core, as its size alone would, and in GaN it picks the dislocation that gathers more Al, but not the one that gathers more Mg. Binding energies in other hosts, and the charge levels, are unchecked. In 15 repeats, a cell with 1.8 times the atoms changed r²SCAN's binding by 0.025 eV (3%) on average, and by up to 0.08 eV (20%) for a charged dopant in GaAs. In 5, a longer line changed it by 0.016 eV (1%) on average. In 29 random cases, two searches from different seeds, one twice as wide and neither with exchanges of atoms, gave main values within 0.05 eV in 25. For a vacancy and an interstitial in SiC they differed by 0.6 and 0.7 eV (19 and 66%). In 6 cases the energy at some charge differed by over 0.1 eV, so the other charges and the levels are less sure. On 67 bindings in 14 semiconductors, r²SCAN in VASP differed by 0.024 eV (2%) on average, and at most by 0.18 eV (43%), for Cu in InP. That leaves out five in which VASP ended in another spin state, and those in which it gave no value. In 58 tests of r²SCAN, PBEsol and RPBE on small cells, these settings gave forces within 0.5% of those at 600 eV with the default cores.", "charge": {"at_the_core": -1, "in_the_perfect_crystal": -1}, "binding_energy_eV": {"r²SCAN": 0.26, "HSE06": 0.3, "dielectric-dependent r²SCAN hybrid": 0.29}, "agreement": "All find attraction. They span 0.04 eV, or 14% of their mean size.", "by_charge": {"+3": {"r²SCAN at the core": "3 P at 2.26–2.29 Å, 0.0 μB, but not stable while the clean core is neutral, so the core itself may hold these carriers", "r²SCAN in the perfect crystal": "not calculated"}, "+2": {"r²SCAN at the core": "3 P at 2.26–2.29 Å, 1.0 μB, but not stable while the clean core is neutral, so the core itself may hold these carriers", "r²SCAN in the perfect crystal": "not calculated"}, "+1": {"r²SCAN at the core": "3 P at 2.26–2.28 Å, 0.0 μB", "r²SCAN in the perfect crystal": "leaves holes in a band"}, "0": {"r²SCAN at the core": "3 P at 2.26–2.29 Å, 1.0 μB", "r²SCAN in the perfect crystal": "leaves holes in a band"}, "−1": {"r²SCAN at the core": "4 P at 2.37–2.46 Å, 0.0 μB", "r²SCAN in the perfect crystal": "4 P at 2.35 Å, 0.0 μB", "binding_eV": {"r²SCAN": 0.26, "HSE06": 0.3}}}, "charge_levels": {"about": "Transitions between the charges that count, in eV above the perfect crystal's valence edge, so with no shallow, hydrogen-like ones. HSE06 has only the charges that r²SCAN makes stable, or nearly so, in or near its gap, at the core or in the crystal. The core's are given only within the window in which the clean core stays neutral, as judged by the clean array's bands and by opening a bond to trap two carriers. Here it's narrowed by a deeper trap, which separate runs found by relaxing a guest's charged form without the guest.", "r²SCAN": {"crystal's_gap": 1.85, "in_the_perfect_crystal": "none found", "window": [0.16, 1.29], "at_the_core": {"+1/−1": 0.53}, "binding_eV_with_the_Fermi_level_at_the_window's_ends": [1.01, 0.26]}, "HSE06": {"crystal's_gap": 2.23, "in_the_perfect_crystal": "none found", "window": [0.4, 1.68], "at_the_core": {"+1/−1": 0.85}, "binding_eV_with_the_Fermi_level_at_the_window's_ends": [1.19, 0.3]}}, "by_place": {"about": "r²SCAN's binding at each unlike place that it relaxed, with the charge −1 there and in the perfect crystal.", "columns": ["x from the core's middle (Å)", "y", "the clean site's volume (% over the crystal's)", "nearest atoms", "binding (eV)"], "rows": [[0.4, -2.6, 6.3, "4 P at 2.37–2.46 Å", 0.26], [2.6, 0.5, 6.1, "4 P at 2.37–2.45 Å", 0.26], [9.4, -8.9, 0.2, "4 P at 2.35–2.36 Å", 0.01, "between the dislocations"], [-1.0, 0.8, 8.3, "3 P + 1 Ga at 2.31–2.59 Å", -0.08], [-1.1, 0.7, 8.1, "3 P + 1 Ga at 2.31–2.59 Å", -0.08], [-4.3, 0.6, -3.0, "4 P at 2.31–2.40 Å", -0.1], [-1.2, 0.8, 8.1, "3 P at 2.26–2.32 Å", -0.25]]}, "structures_in_r²SCAN": {"about": "Of the main states. Atoms are given in Å from the guest, with z along the line, and at the core y normal to {111}. The crystal's nearest neighbours are 2.36 Å apart. A Löwdin charge depends on its basis, and suits only a comparison of the two places.", "clean_core": {"period_ang": 7.71, "in_7.71_ang_of_line": {"rings_of_3_4_5_or_7_atoms": {"5": 4, "7": 8}, "atoms_without_their_four_usual_neighbours": {"Ga bonded to 1 Ga and 3 P": 2, "P bonded to 3 Ga and 1 P": 2}}, "shortest_and_longest_bonds_ang": {"Ga–P": [2.3, 2.52], "P–P": [2.3, 2.3], "Ga–Ga": [2.62, 2.62]}, "least_and_greatest_bond_angle_deg": [91, 127]}, "at_the_core": {"ang_from_the_core's_middle": 2.6, "clean_site's_Voronoi_volume_percent_over_the_crystal's": 6.3, "clean_site's_neighbours": {"P": 4}, "electron's_potential_energy_at_the_clean_site_over_the_far_atoms'_eV": -0.21, "nearest_atoms": "4 P at 2.37–2.46 Å", "ang_off_its_site": 0.01, "host_atoms_that_moved_over_0.3_bonds": 0, "Lowdin_charge_e": 1.27, "moment_added_to_the_cell_muB": 0.0, "charge_correction_eV": 0.07, "atoms": ["Zn 0.00 0.00 0.00", "P 1.06 -0.73 -1.99", "P 1.21 -0.92 1.83", "P -2.21 -0.68 -0.76", "P 0.11 2.22 1.04", "Ga -3.41 0.11 1.02", "Ga 0.03 -0.11 3.63", "Ga -1.43 3.35 -0.35", "Ga 3.30 -0.04 -1.72", "Ga -2.24 -3.03 -0.58", "Ga 1.17 -3.23 1.77", "P -2.24 -0.72 3.09", "Ga 1.11 -3.09 -2.10", "Ga 2.22 3.13 0.68", "Ga 3.37 -0.07 2.15", "P 0.10 2.23 3.32", "Ga 0.02 -0.13 -4.05", "P 3.18 2.32 -1.40"]}, "in_the_perfect_crystal": {"nearest_atoms": "4 P at 2.35 Å", "ang_off_its_site": 0.0, "host_atoms_that_moved_over_0.3_bonds": 0, "Lowdin_charge_e": 1.29, "moment_added_to_the_cell_muB": 0.0, "charge_correction_eV": 0.07, "atoms": ["Zn 0.00 0.00 0.00", "P 1.11 -0.78 1.92", "P 1.11 -0.78 -1.92", "P 0.00 2.35 0.00", "P -2.22 -0.78 0.00", "Ga 0.02 -0.01 3.83", "Ga 2.19 3.15 0.00", "Ga 1.12 -3.12 1.94", "Ga 0.02 -0.01 -3.84", "Ga -2.24 -3.12 0.00", "Ga 3.31 -0.02 1.94", "Ga -1.10 3.15 1.90", "Ga 1.12 -3.12 -1.94", "Ga -1.10 3.15 -1.90", "Ga -3.33 -0.01 1.90", "Ga 3.31 -0.01 -1.94", "Ga -3.33 -0.01 -1.90"]}}, "run_times": ["r²SCAN relaxation of the host alone in the dipole's cell, with a search for lower electronic states, in our DFT code (576 atoms): 46 s on one H200.", "a search of a defect's sites and shapes, with the learned potential PET-MAD, 2 runs (576 atoms): 125 to 163 s each on 16 vCPUs (Intel Xeon).", "r²SCAN relaxation of the defect in the dipole's cell, with a search for lower electronic states, in our DFT code, 28 runs (576 atoms): 42 to 128 s each on one H100.", "relaxations with a learned potential, and not DFT, 8 runs (576 atoms): 4 to 12 s each on one shared H100.", "r²SCAN relaxation of the host after the guest has left, in the dipole's cell, with a search for lower electronic states, in our DFT code, 5 runs (576 atoms): 51 to 58 s each on one H100.", "HSE06 single point of the defect in the dipole's cell, with a search for lower electronic states, in our DFT code, 3 runs (576 atoms): 87 to 89 s each on one H100.", "HSE06 single point of the host alone in the dipole's cell, with a search for lower electronic states, in our DFT code (576 atoms): 79 s on one H200.", "r²SCAN relaxation of carriers that the clean core traps, in the dipole's cell, with a search for lower electronic states, in our DFT code, 4 runs (576 atoms): 43 to 82 s each on one H200.", "HSE06 single point of carriers that the clean core traps, in the dipole's cell, with a search for lower electronic states, in our DFT code (576 atoms): 101 s on one H100.", "HSE06 single point of carriers that the clean core traps, in the dipole's cell, with a search for lower electronic states, in our DFT code, 2 runs (576 atoms): 78 to 92 s each on one H200.", "dielectric-dependent r²SCAN hybrid single point of the defect in the dipole's cell, with a search for lower electronic states, in our DFT code (576 atoms): 118 s on one H100.", "dielectric-dependent r²SCAN hybrid single point of the host alone in the dipole's cell, with a search for lower electronic states, in our DFT code (576 atoms): 114 s on one H200.", "r²SCAN relaxation of the host alone in the perfect supercell, with a search for lower electronic states, in our DFT code (576 atoms): 35 s on one H200.", "r²SCAN relaxation of the defect in the perfect supercell, with a search for lower electronic states, in our DFT code (576 atoms): 40 s on one H100.", "r²SCAN relaxation of the defect in the perfect supercell, with a search for lower electronic states, in our DFT code, 2 runs (576 atoms): 55 to 92 s each on one H200.", "HSE06 single point of the defect in the perfect supercell, with a search for lower electronic states, in our DFT code (576 atoms): 83 s on one H200.", "HSE06 single point of the host alone in the perfect supercell, with a search for lower electronic states, in our DFT code (576 atoms): 79 s on one H200.", "dielectric-dependent r²SCAN hybrid single point of the defect in the perfect supercell, with a search for lower electronic states, in our DFT code (576 atoms): 113 s on one H200.", "dielectric-dependent r²SCAN hybrid single point of the host alone in the perfect supercell, with a search for lower electronic states, in our DFT code (576 atoms): 112 s on one H200."]}